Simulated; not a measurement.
{"formula": "NbV5Mo6", "space_group": "Immm", "property": "relaxed structure and formation energy", "method": {"name": "r²SCAN", "program": "dft", "known_error": "On alloys and other crystals with few anions or none in our tests, it missed measured formation enthalpies by 0.05 eV per atom and volumes by 1.5% on average. Its competing phases and elements may have used any of our builds. Put on one zero, their energies agreed within 0.13 meV per atom in nine of ten, but about one magnetic run in fifty ended in another state."}, "notes": ["A learned potential took the relaxation's first steps, and DFT finished it. No distortion of lower symmetry was looked for, except any that an order of spins or orbitals brings, so the crystal may be unstable against one.", "The hull is built from a list of measured and predicted phases of these elements, in the same method. Most of those were relaxed by a learned potential and then loosely by DFT, which in a few left the potential's cell as it was.", "In our tests the cohesive energies of 22 transition metals missed by 0.4 eV per atom on average, and a compound carries its elements' errors in proportion.", "The states at the Fermi level are averaged over about 0.1 eV.", "A label such as V1 counts that element's sites, in the structure's order.", "The formation energy is relative to bcc Nb, bcc V and bcc Mo.", "Our list of phases has no other structure of this formula, so none was compared."], "structure": {"cell": {"a": 4.367, "b": 6.173, "c": 13.081}, "sites": [["Nb", "2a", 0, 0, 0], ["V", "2d", 0.5, 0, 0.5], ["V", "4i", 0, 0, 0.3332], ["V", "4j", 0.5, 0, 0.169], ["Mo", "4h", 0, 0.2442, 0.5], ["Mo", "8l", 0, 0.253, 0.169]], "relaxed_in": "r²SCAN", "before_relaxation": {"source": "a calculated one from the Alexandria database", "space_group": "Immm", "cell": {"a": 4.403, "b": 6.2, "c": 13.14}, "sites": [["Nb", "2a", 0, 0, 0], ["V", "2d", 0.5, 0, 0.5], ["V", "4i", 0, 0, 0.333], ["V", "4j", 0.5, 0, 0.1686], ["Mo", "4h", 0, 0.244, 0.5], ["Mo", "8l", 0, 0.2532, 0.1692]]}}, "values": {"formation_energy_eV_per_atom": -0.112, "energy_above_hull_meV_per_atom": 19, "cohesive_energy_eV_per_atom": 5.41, "band_gap_eV": 0.0, "states_at_fermi_level_per_eV_per_atom": 0.62, "unenhanced_sommerfeld_coefficient_mJ_per_K2_per_mol_of_atoms": 1.47, "density_g_per_cm3": 8.7, "volume_Å3_per_atom": 14.69, "magnetic_order": "none", "dimensions_of_bonding": 3, "is_polar": false, "nearest_neighbours_Å": {"V–Mo": 2.61, "Nb–Mo": 2.69}, "neighbours": {"Nb": "8 Mo (4 at 2.69 and 4 at 2.71 Å) and 6 V (2 at 3.09 and 4 at 3.11 Å)", "V1": "8 Mo (4 at 2.65 and 4 at 2.69 Å), 2 Nb at 3.09 Å and 4 V at 3.09 Å", "V2": "8 Mo (2 at 2.65 and 6 at 2.66 Å) and 6 V (2 at 3.06 and 4 at 3.09 Å)", "V3": "8 Mo (2 at 2.61, 4 at 2.68 and 2 at 2.72 Å), 4 V (2 at 3.06 and 2 at 3.09 Å) and 2 Nb at 3.11 Å", "Mo1": "6 V (4 at 2.65 and 2 at 2.72 Å), 2 Nb at 2.69 Å and 6 Mo (1 at 3.01, 4 at 3.11 and 1 at 3.16 Å)", "Mo2": "7 V at 2.61 to 2.69 Å, 1 Nb at 2.71 Å and 6 Mo at 3.04 to 3.12 Å"}, "lowest_mixture_of_other_formulas": [{"formula": "VMo", "space_group": "Pm-3m", "share_of_atoms": 0.833, "formation_energy_eV_per_atom": -0.13, "structure_is_from": "OQMD"}, {"formula": "NbMo", "space_group": "Pm-3m", "share_of_atoms": 0.167, "formation_energy_eV_per_atom": -0.13, "structure_is_from": "OQMD"}], "energy_above_that_mixture_meV_per_atom": 19}, "notes_on_the_results": {"notes": ["The relaxed crystal is itself among the listed phases, one from Alexandria.", "No lower state came from starting with parallel or opposed spins."]}, "run_times": {"relaxation_and_ground_state": ["The learned potential PET-OMat, first guess at the structure, which DFT may not use (12 atoms): 9 s on 4 vCPUs (Intel Xeon).", "r²SCAN single point, 10 runs (12 atoms): from 9 s (200 k-points, light settings) to 37 s (200 k-points, spin-polarised, light settings) on 4 vCPUs (AMD EPYC), summing to 3.7 min.", "r²SCAN single point (24 atoms, 100 k-points, spin-polarised, light settings): 16 s on 16 vCPUs (AMD EPYC).", "r²SCAN relaxation, 2 runs (12 atoms, 4 steps): 10 s (240 k-points) and 12 s (480 k-points) on 16 vCPUs (AMD EPYC).", "r²SCAN single point with band energies (12 atoms, 243 k-points, bands at 220 k-points): 18 s on 16 vCPUs (AMD EPYC).", "Together these used 30 vCPU-minutes."]}}